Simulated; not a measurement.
{"formula": "RbZnPO4", "space_group": "P2_1", "property": "piezoelectric response", "method": {"name": "r²SCAN, from the Berry phases and stresses of strained cells, the Born charges and the vibrations at Γ, at 0 K", "program": "dft", "known_error": "In our tests of r²SCAN on three crystals like wurtzite, d₃₃ was 2 to 20% from the measured one, and a soft crystal's coefficients, or those whose electrons' and atoms' parts largely cancel, can be much further off."}, "notes": ["The coefficients are the independent ones of one domain, in Voigt's notation, with x along a and y in the plane of a and b. e is for a held strain, and d for a free crystal. Both change sign in the inverted crystal.", "The remaining notes are on the crystal's structure and ground state.", "The gap in r²SCAN is typically 20 to 30% too narrow, by our tests."], "values": {"largest_longitudinal_e_C_per_m2": 0.43, "largest_longitudinal_d_pC_per_N": 5.0, "largest_shear_d_pC_per_N": 7.2, "size_of_hydrostatic_d_pC_per_N": 4.3, "largest_longitudinal_g_mV_m_per_N": 57.7, "largest_thickness_coupling_k2_percent": 2.3, "largest_shear_thickness_coupling_k2_percent": 1.8, "largest_clamped_film_e31f_C_per_m2": 0.3, "largest_harvesting_figure_GPa": 1.5, "e_C_per_m2": {"e14": 0.08, "e16": -0.12, "e21": 0.06, "e22": 0.43, "e23": 0.17, "e25": 0.02, "e34": -0.08, "e36": 0.0}, "d_pC_per_N": {"d14": 2.0, "d16": -6.6, "d21": -2.0, "d22": 5.0, "d23": 1.3, "d25": 2.3, "d34": -3.0, "d36": -0.7}, "elastic_constants_GPa": {"C11": 69.5, "C12": 30.6, "C13": 28.5, "C22": 93.0, "C23": 33.2, "C33": 45.8, "C44": 27.1, "C55": 23.1, "C66": 17.7, "C15": 2.8, "C25": -6.1, "C35": 2.2, "C46": -4.0}}, "structure": {"cell": {"a": 8.886, "b": 5.412, "c": 8.906, "beta": 90.34}, "sites": [["Rb", "2a", 0.0028, 0, 0.3124], ["Rb", "2a", 0.4902, 0.462, 0.801], ["Zn", "2a", 0.1706, 0.009, 0.9078], ["Zn", "2a", 0.3252, 0.465, 0.4233], ["P", "2a", 0.1906, 0.5066, 0.0985], ["P", "2a", 0.3063, 0.9729, 0.5785], ["O", "2a", 0.0333, 0.4761, 0.1682], ["O", "2a", 0.203, 0.3605, 0.9501], ["O", "2a", 0.221, 0.2157, 0.5439], ["O", "2a", 0.2239, 0.7606, 0.4961], ["O", "2a", 0.2236, 0.7831, 0.0693], ["O", "2a", 0.3095, 0.406, 0.2096], ["O", "2a", 0.3095, 0.9237, 0.7489], ["O", "2a", 0.4667, 0.998, 0.5192]], "relaxed_in": "r²SCAN", "starting_structure": "a calculated one from the Materials Project"}, "ground_state": {"method": "r²SCAN", "program": "dft", "energy_above_hull_meV_per_atom": 0, "magnetic_order": "none"}, "notes_on_the_results": {"notes": ["The longitudinal e is largest in size along b, at +0.43 C/m². Of that, −0.20 comes from the electrons with the atoms held, and +0.63 from the atoms' shifts.", "A plate's most nearly longitudinal thickness vibration has a coupling k² of up to 2.3%, with the plate's normal along b. Along it, the static permittivity with the cell held is 9.4, and the stiffness against stretching is 93 GPa. A shear thickness vibration's k² is up to 1.8%, with the normal along (x, y, z) = (−0.95, 0.00, 0.31). Its motion is along (x, y, z) = (0.00, 1.00, 0.00), with an e of 0.14 C/m² in size and a stiffness at zero field of 21.0 GPa. The static permittivity along that normal is 6.0.", "In a film that its substrate holds in the plane, the transverse coefficient e₃₁,f, which is the charge on its faces for a stretch in the plane, is up to 0.30 C/m² in size, with the film's normal along (x, y, z) = (−0.75, 0.51, 0.42). With that normal, e₃₁,f is +0.30 C/m² for a stretch along (x, y, z) = (0.35, 0.85, −0.40), against +0.08 for one across that. Of the +0.30, −0.10 comes from the electrons with the atoms held, and +0.40 from the atoms' shifts. The harvesting figure e₃₁,f²/ε is up to 1.5 GPa, with the normal along (x, y, z) = (−0.78, 0.48, 0.40), where the film's relative permittivity is 6.8.", "In size, the largest longitudinal d is 5.0 pC/N, along b. The largest voltage coefficient g of a plate with electrodes on its faces, which is d over the free crystal's permittivity, both along its normal, is 57.7 mV m/N, along b. The largest shear coefficient of any cut is 7.2 pC/N in size, with the field along (x, y, z) = (−0.50, 0.86, 0.09), and the shear in a plane that contains the field. The hydrostatic coefficient, which is the polarisation that an equal pressure on all sides gives, is 4.3 pC/N in size. For a field along the polar axis, in whichever sense gives the larger result, the least of the three principal strain coefficients is −2.4 pC/N."]}, "run_times": {"this_property": ["r²SCAN DFPT Γ-point phonons, permittivity and Born charges with their ground state (28 atoms, 24 k-points, further k-points of its own for the field's response): 74 s on 16 vCPUs (AMD EPYC).", "r²SCAN single point with Berry-phase polarisation, 9 runs (28 atoms, 45 k-points): 7 to 28 s each on 16 vCPUs, summing to 2.3 min.", "Together these used 56 vCPU-minutes."]}}